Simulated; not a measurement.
{"formula": "Ba(PF6)2", "space_group": "P1", "property": "relaxed structure and formation energy", "method": {"name": "r²SCAN+rVV10", "program": "dft", "known_error": "On layered crystals in our tests, it missed measured formation enthalpies by 0.08 eV per atom and volumes by 1.9% on average; but in 131 F-rich crystals, r²SCAN+rVV10, mostly without a U, made every volume smaller than the measured one, by 6% on average. Its competing phases and elements may have used any of our builds. Put on one zero, their energies agreed within 0.13 meV per atom in nine of ten, but about one magnetic run in fifty ended in another state."}, "notes": ["A learned potential took the relaxation's first steps, and DFT finished it. No distortion of lower symmetry was looked for, except any that an order of spins or orbitals brings, so the crystal may be unstable against one.", "The hull is built from a list of measured and predicted phases of these elements, in the same method. Most of those were relaxed by a learned potential and then loosely by DFT, which in a few left the potential's cell as it was.", "A label such as P1 counts that element's sites, in the structure's order.", "The formation energy is relative to bcc Ba, black P (measured enthalpies usually start from red P or else from white P, which lies higher) and F₂ molecules.", "The gap of a halide in r²SCAN+rVV10 is typically 25 to 35% too narrow, by our tests."], "caution": "Some of these results are doubtful; see the notes after them.", "structure": {"cell": {"a": 4.882, "b": 5.206, "c": 9.242, "alpha": 76, "beta": 74.51, "gamma": 62.12}, "sites": [["Ba", "1a", 0, 0, 0], ["P", "1a", 0.4974, 0.545, 0.2657], ["P", "1a", 0.8795, 0.6899, 0.7357], ["F", "1a", 0.0377, 0.5253, 0.8971], ["F", "1a", 0.0714, 0.8837, 0.7053], ["F", "1a", 0.1601, 0.4382, 0.6507], ["F", "1a", 0.1211, 0.73, 0.2947], ["F", "1a", 0.4594, 0.4692, 0.1036], ["F", "1a", 0.4799, 0.2525, 0.3504], ["F", "1a", 0.5154, 0.848, 0.1559], ["F", "1a", 0.539, 0.6333, 0.4045], ["F", "1a", 0.5938, 0.9377, 0.8456], ["F", "1a", 0.6796, 0.4954, 0.7939], ["F", "1a", 0.7134, 0.8556, 0.5973], ["F", "1a", 0.8758, 0.3745, 0.2088]], "relaxed_in": "r²SCAN+rVV10", "before_relaxation": {"source": "a guess, made by putting other elements into another crystal's structure, and relaxing or resizing it with learned potentials", "space_group": "P1", "cell": {"a": 4.979, "b": 5.279, "c": 9.276, "alpha": 75.74, "beta": 74.82, "gamma": 62.59}, "sites": [["Ba", "1a", 0, 0, 0], ["P", "1a", 0.5142, 0.5378, 0.2615], ["P", "1a", 0.8655, 0.693, 0.7348], ["F", "1a", 0.025, 0.5301, 0.8946], ["F", "1a", 0.0438, 0.8945, 0.7063], ["F", "1a", 0.1447, 0.4562, 0.6468], ["F", "1a", 0.1468, 0.7164, 0.2937], ["F", "1a", 0.4686, 0.4696, 0.1004], ["F", "1a", 0.5011, 0.2452, 0.3451], ["F", "1a", 0.5299, 0.8392, 0.154], ["F", "1a", 0.5634, 0.6181, 0.4001], ["F", "1a", 0.5822, 0.9268, 0.8461], ["F", "1a", 0.6825, 0.4879, 0.7897], ["F", "1a", 0.6967, 0.8578, 0.5976], ["F", "1a", 0.8841, 0.3716, 0.2024]]}}, "values": {"formation_energy_eV_per_atom": -3.177, "energy_above_hull_meV_per_atom": 0, "cohesive_energy_eV_per_atom": 4.51, "band_gap_eV": 8.48, "gap_is_direct": false, "least_direct_gap_eV": 8.52, "density_g_per_cm3": 3.58, "volume_Å3_per_atom": 13.21, "magnetic_order": "none", "dimensions_of_bonding": 2, "is_polar": true, "nearest_neighbours_Å": {"P–F": 1.55, "Ba–F": 2.75}, "neighbours": {"Ba": "12 F at 2.75 to 2.93 Å [3 more F at 3.53 to 3.60 Å]", "P1 and P2": "6 F at 1.55 to 1.71 Å", "F1, F5, F7 and F9": "1 P at 1.68 to 1.71 Å and 2 Ba at 2.75 to 2.93 Å", "F2, F4, F10 and F12": "1 P at 1.61 to 1.63 Å and 1 Ba at 2.82 to 2.86 Å", "F3, F6, F8 and F11": "1 P at 1.55 to 1.57 Å"}, "lowest_mixture_of_other_formulas": [{"formula": "Ba(PF6)F", "space_group": "P-1", "share_of_atoms": 0.6, "formation_energy_eV_per_atom": -3.394, "structure_is_by_analogy": true}, {"formula": "PF5", "space_group": "P6_3/mmc", "share_of_atoms": 0.4, "formation_energy_eV_per_atom": -2.827, "structure_is_from": "the Materials Project"}], "energy_above_that_mixture_meV_per_atom": -10}, "notes_on_the_results": {"notes": ["Through its 12 F, Ba shares faces with 2 P, edges with 2 Ba and 2 P, and corners with 4 Ba and 2 P. Through its 6 F, each P shares a face with 1 Ba, an edge with 1 Ba, and a corner with 1 Ba.", "The strongest bonds, judged by their lengths, form layers, and the shortest contact between those is F–F at 2.77 Å.", "Learned potentials relaxed some other structures of this formula and put them higher, and DFT didn't calculate them, so one may still be lower.", "No moments survive from a start with parallel spins.", "The band gap is indirect, from the zone-boundary point k = (0, 0.5, 0.5) to Γ. The least direct gap lies at Γ. Here k is in the reciprocal axes of the conventional cell."]}, "run_times": {"relaxation_and_ground_state": ["The learned potential PET-MAD, first guess at the structure, which DFT may not use (15 atoms): 16 s on 4 vCPUs (Intel Xeon).", "r²SCAN+rVV10 single point (15 atoms, 60 k-points, spin-polarised): 12 s on 16 vCPUs (AMD EPYC).", "r²SCAN+rVV10 relaxation, 2 runs (15 atoms): 18 s (60 k-points, 8 steps) and 20 s (192 k-points, 2 steps) on 16 vCPUs (AMD EPYC).", "r²SCAN+rVV10 single point with band energies, 2 runs (15 atoms, 60 k-points): 8 s (bands at 14 k-points) and 20 s (bands at 176 k-points) on 16 vCPUs (AMD EPYC).", "Together these used 22 vCPU-minutes."]}}